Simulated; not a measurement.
{"formula": "Ag3SF", "space_group": "R3", "property": "orbital make-up of the electronic states", "method": {"name": "r²SCAN, with Löwdin's projections of the states", "program": "our DFT code", "known_error": "In our tests on 61 crystals, our DFT code and VASP agreed within 0.05 eV on a centre and 1 point on a share nine times in ten, but another choice of orbitals often changes a share by 10 to 60% of itself, and typically moves a centre by 0.1 eV, or by 0.3 for an early metal's d and 0.7 for a metal's p."}, "notes": ["Our DFT code projects the states on free atoms' orbitals, made orthogonal by Löwdin's method, and our own script averages over energy, so counts and shares are approximate.", "A shell's centre is the mean energy of the middle 80% of its filled states, over all its element's atoms, and its marks are the means around their 10% and 90% points. Its count includes its share of the bonds, so a formally empty shell has one too.", "What a shell has below the lowest energy that is counted, as in the 2s bands of N, O and F, is left out, so its count can be short.", "Energies are from the valence-band top, and states are counted down to −12 eV. A shell may have gaps between its marks, so its centre is a mean and needn't be a level. Weight in a distant band can pull a mark far out, and the centre too.", "The shares of the highest filled and the lowest empty state are means over any states that are degenerate with them. Those within 0.3 eV can differ, since a flatter band nearby can outweigh that state.", "The remaining notes are on the crystal's structure and ground state.", "r²SCAN puts Cu's and Ag's filled d levels too high, so such a compound's gap is typically 0.6 to 1.1 eV too narrow, and can close."], "caution": "Some of these results are doubtful; see the notes after them.", "values": {"filled_shells": {"Ag 4d": {"electrons_per_atom": 9.8, "centre_eV": -3.15, "lower_mark_eV": -4.8, "upper_mark_eV": -1.6}, "S 3p": {"electrons_per_atom": 4.9, "centre_eV": -3.44, "lower_mark_eV": -5.7, "upper_mark_eV": -0.4}, "F 2p": {"electrons_per_atom": 5.7, "centre_eV": -3.68, "lower_mark_eV": -4.9, "upper_mark_eV": -1.5}}, "shares_within_0.3_eV_of_the_valence_band_top_percent": {"Ag 4d": 43, "S 3p": 40, "F 2p": 9, "the rest": 8}, "shares_within_0.3_eV_of_the_conduction_band_bottom_percent": {"Ag 4d": 18, "S 3p": 16, "F 2p": 1, "the rest": 65}, "shares_of_the_highest_filled_state_percent": {"Ag 4d": 42, "S 3p": 40, "F 2p": 10, "the rest": 7}, "shares_of_the_lowest_empty_state_percent": {"Ag 4d": 20, "S 3p": 13, "the rest": 67}}, "structure": {"cell": {"a": 6.124, "c": 8.911}, "sites": [["Ag", "9b", 0.0073, 0.2827, 0], ["S", "3a", 0, 0, 0.2002], ["F", "3a", 0, 0, 0.6123]], "relaxed_in": "r²SCAN", "starting_structure": "a calculated one, made by putting other elements into a structure from the Materials Project or the Crystallography Open Database and relaxing it with the learned potential PET-OMat"}, "ground_state": {"method": "r²SCAN", "program": "our DFT code", "energy_above_hull_meV_per_atom": 27, "magnetic_order": "none"}, "notes_on_the_results": {"notes": ["The rest of the states lies in shells that aren't named, such as most elements' outer s, or in no orbital, as between the atoms. At the conduction-band bottom it is so large that the named shells are a poor description. Most metals' empty p shells aren't projected on, so their neighbours' counts and shares take in part of that weight.", "The remaining notes are on the crystal's structure and ground state.", "The crystal's relaxation moved far from the starting structure.", "Another structure of this formula, one from Alexandria in space group P2_1/c, lies 20 meV per atom below the crystal."]}, "run_times": {"this_property": ["Our DFT code, r²SCAN single point with density of states (5 atoms, 7×7×7 k-mesh, 12×12×12 k-mesh for the density of states): 11 s on 16 vCPUs (AMD EPYC)."]}}